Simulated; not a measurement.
{"formula": "CaMgGe2O6", "space_group": "C2/c", "property": "point defect", "of": {"defect": "Mn on Mg's site"}, "method": {"name": "HSE06 supercell at one k-point, with the atoms held where r²SCAN left them after a search in PBEsol, and corrected for its size", "program": "VASP 6.6.1, with our DFT code for the band gap and the permittivities, and pydefect 0.10.1 for the correction", "known_error": "Twelve levels of V to Ni in five semiconductors, none an oxide or halide, lay 0.2 eV too near the valence band on average and up to 0.75."}, "notes": ["Charges from +3 to −1 were calculated, in a supercell of 80 atoms whose images lie 10.1 Å apart. There, at one mean-value k-point, away from Γ, VASP relaxed 26 defect structures with PBEsol, and then, with r²SCAN, the best at each charge that the defect held. A relaxation stops, often at its first step in the second functional, once it is predicted to gain under 4 meV more in the first or 8 meV in the second, and that gain is counted. One that runs out of steps may have up to 50 meV left. The size correction (after Kumagai and Oba) uses a static permittivity of 8.4 to 9.5 by axis.", "Where Mn has a partly filled d or f shell, its levels are less sure, since its structures and spins are r²SCAN's, and a hybrid too can misplace such a shell.", "Only the nearest neighbours are listed, so longer bonds may be left out.", "The remaining notes are on the crystal's structure and ground state.", "The gap in r²SCAN is typically 20 to 30% too narrow, by our tests."], "caution": "Some of these results are doubtful; see the notes after them.", "structure": {"cell": {"a": 10.124, "b": 8.95, "c": 5.432, "beta": 105.28}, "sites": [["Ca", "4e", 0, 0.1949, 0.25], ["Mg", "4e", 0, 0.5886, 0.25], ["Ge", "8f", 0.2156, 0.0991, 0.7727], ["O", "8f", 0.1081, 0.4089, 0.1333], ["O", "8f", 0.1355, 0.2633, 0.6591], ["O", "8f", 0.1411, 0.0286, 0.0144]], "relaxed_in": "r²SCAN", "starting_structure": "a calculated one from the Materials Cloud three-dimensional crystals database, as copied in the data set Massive Atomic Diversity"}, "values": {"host_band_gap_eV": 5.17, "stable_charges": [2, 1, 0], "transition_levels": [{"charges": "+2/+1", "above_valence_band_eV": 1.18, "below_conduction_band_eV": 3.99}, {"charges": "+1/0", "above_valence_band_eV": 2.5, "below_conduction_band_eV": 2.67}]}, "ground_state": {"method": "r²SCAN", "program": "our DFT code", "energy_above_hull_meV_per_atom": 0, "magnetic_order": "none"}, "notes_on_the_results": {"notes": ["VASP then ran HSE06 on three of the defect's structures and on the perfect cell, with the atoms held. Those are the states that were stable in r²SCAN or might become so, and the hybrid hasn't tested any other charge. The valence-band top is the perfect cell's highest level, moved by r²SCAN's step from its k-point to the true top, and the gap of 5.2 eV is HSE06's by our DFT code.", "As the Fermi level rises through the gap, the defect's charge goes from +2 to +1, then 0. (+2/+1) lies 1.18 eV above the valence-band top and 3.99 eV below the conduction-band bottom. (+1/0) lies 2.50 eV above the valence-band top and 2.67 eV below the conduction-band bottom. No negative state was found to be stable in the gap.", "Counting from the valence-band top, the study from r²SCAN's energies, in the same gap, has (+2/+1) at 1.81 eV; (+1/0) at 2.87 eV.", "At a charge of +2, with three unpaired electrons and 95% of the atoms' spin on one Mn, it has 6 O at 1.88 to 1.98 Å, where Mg had 6 O at 2.06 to 2.13 Å. At a charge of +1, with four unpaired electrons and 95% of the atoms' spin on one Mn, it has 6 O at 1.94 to 2.13 Å, where Mg had 6 O at 2.06 to 2.13 Å. At a charge of 0, with five unpaired electrons and 96% of the atoms' spin on one Mn, it has 6 O at 2.11 to 2.19 Å, where Mg had 6 O at 2.06 to 2.13 Å.", "HSE06 often makes so wide a gap too narrow, by a few tenths of an eV or, in the widest, by over 2 eV, so levels may lie further from one edge or both than is given, and one just inside the true gap may be missed."]}, "run_times": {"this_property": ["Our DFT code, r²SCAN single point (20 atoms, 48 k-points): 13 s on 4 vCPUs (AMD EPYC).", "Our DFT code, HSE06 single point with band energies (20 atoms, 30 k-points, bands at 1 k-point): 58 s on 16 vCPUs (AMD EPYC).", "Our DFT code, r²SCAN single point with band energies (20 atoms, 90 k-points, bands at 4 k-points): 18 s on 4 vCPUs (AMD EPYC).", "Our DFT code, r²SCAN DFPT Γ-point phonons, permittivity and Born charges with their ground state (20 atoms, 48 k-points, further k-points of its own for the field's response): 53 s on 16 vCPUs (Intel Xeon).", "pydefect, finite-size charge corrections, 28 runs: 1 to 3 s each on 4 vCPUs, summing to 56 s.", "Its runs, timed or not, include those on the perfect crystal, and the semilocal search for the defect's structures."]}}